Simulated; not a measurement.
{"formula": "MgPd3B", "space_group": "Cm", "property": "Bader charges", "method": {"name": "r²SCAN, with Bader's analysis of the density", "program": "our DFT code", "known_error": "In our tests on over 100 crystals, our DFT code's and VASP's mean charges of an element differed by 0.01 e in the median, and by about 0.3 e at most, in perchlorates, where our DFT code's match a calculation with all the electrons."}, "notes": ["Sites are numbered by element in the order of the structure's list, and are given only where an element's atoms differ by 0.05 e or more.", "A Bader charge is not an oxidation state: in a salt it's usually smaller, and in an alloy it also counts how the atoms share the space.", "Our own script averages the atoms' charges, and gives any maximum of the density on a bond between two like atoms of a non-metal or metalloid to those atoms.", "Electrons between the atoms, as in an electride, count as an atom's unless the density has a maximum there."], "values": {"mean_charges_e": {"Mg": 1.6, "Pd": -0.58, "B": 0.13}, "charges_of_unlike_sites_e": {"Pd1": -0.64, "Pd2": -0.63, "Pd3": -0.54, "Pd4": -0.57}, "mean_basin_volumes_Å3": {"Mg": 5.8, "Pd": 19.1, "B": 6.9}}, "structure": {"cell": {"a": 8.196, "b": 7.89, "c": 5.58, "beta": 129.05}, "sites": [["Mg", "2a", 0, 0, 0], ["Mg", "2a", 0.4523, 0, 0.9987], ["Pd", "2a", 0.0477, 0, 0.5398], ["Pd", "2a", 0.3995, 0, 0.4744], ["Pd", "4b", 0.2088, 0.3092, 0.4998], ["Pd", "4b", 0.2468, 0.2867, 0.0371], ["B", "4b", 0.4844, 0.2526, 0.5706]], "relaxed_in": "r²SCAN", "starting_structure": "a calculated one from the Alexandria database"}, "ground_state": {"method": "r²SCAN", "program": "our DFT code", "energy_above_hull_meV_per_atom": 58, "magnetic_order": "none"}, "run_times": {"this_property": ["Our DFT code, r²SCAN single point with Bader charges (10 atoms, 648 k-points): 43 s on 16 vCPUs (Intel Xeon)."]}}